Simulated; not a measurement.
{"formula": "Ni4GaGe3", "space_group": "Pmc2_1", "property": "electric field gradients and quadrupole couplings", "method": {"name": "r²SCAN", "program": "our DFT code", "known_error": "In our tests on 74 crystals, 83 quadrupole couplings of various elements lay typically 10% from the measured ones, and within 25% four times in five, though small ones can be far off."}, "notes": ["The gradients are for atoms at rest. Vzz is the tensor's principal value of largest size. A coupling is the size of eQVzz/h, for the isotope's tabulated quadrupole moment Q (Stone, IAEA, INDC(NDS)-0833, 2021). A site's number counts its element's sites in the structure's order.", "The gradient at Ni1, Ni2, Ni3 and Ni4 is less sure than the known error says. In our repeats of gradients over 0.3 × 10²¹ V/m² that passed our other checks, our DFT code's and VASP's sizes differed by over a quarter at 17 of 48 sites of Ni and 12 of 44 of Ir, against 4% of all others."], "caution": "Some of these results are doubtful; see the notes after them.", "structure": {"cell": {"a": 3.784, "b": 11.4, "c": 4.907}, "sites": [["Ni", "2a", 0, 0.0037, 0], ["Ni", "2a", 0, 0.2026, 0.2382], ["Ni", "2b", 0.5, 0.301, 0.5122], ["Ni", "2b", 0.5, 0.495, 0.7606], ["Ga", "2a", 0, 0.1865, 0.7363], ["Ge", "2a", 0, 0.4281, 0.494], ["Ge", "2b", 0.5, 0.0712, 0.2664], ["Ge", "2b", 0.5, 0.311, 0.0187]], "relaxed_in": "r²SCAN", "starting_structure": "a calculated one from the Materials Project"}, "values": {"sites": {"Ni1": {"Vzz_1e21_V_per_m2": 3.44, "asymmetry": 0.56, "isotope": "61Ni", "quadrupole_coupling_size_MHz": 13.5, "highest_NQR_line_MHz": 7.07}, "Ni2": {"Vzz_1e21_V_per_m2": -2.52, "asymmetry": 0.35, "isotope": "61Ni", "quadrupole_coupling_size_MHz": 9.85, "highest_NQR_line_MHz": 5.03}, "Ni3": {"Vzz_1e21_V_per_m2": -2.42, "asymmetry": 0.7, "isotope": "61Ni", "quadrupole_coupling_size_MHz": 9.48, "highest_NQR_line_MHz": 5.12}, "Ni4": {"Vzz_1e21_V_per_m2": 3.09, "asymmetry": 0.88, "isotope": "61Ni", "quadrupole_coupling_size_MHz": 12.1, "highest_NQR_line_MHz": 6.78}, "Ga": {"Vzz_1e21_V_per_m2": 6.88, "asymmetry": 0.96, "Vzz_axis": "along a", "isotope": "69Ga", "quadrupole_coupling_size_MHz": 28.5, "highest_NQR_line_MHz": 16.3}, "Ge1": {"Vzz_1e21_V_per_m2": -14.5, "asymmetry": 0.3, "isotope": "73Ge", "quadrupole_coupling_size_MHz": 68.8, "highest_NQR_line_MHz": 11.4}, "Ge2": {"Vzz_1e21_V_per_m2": -15.1, "asymmetry": 0.2, "isotope": "73Ge", "quadrupole_coupling_size_MHz": 71.6, "highest_NQR_line_MHz": 11.9}, "Ge3": {"Vzz_1e21_V_per_m2": -6.6, "asymmetry": 0.57, "isotope": "73Ge", "quadrupole_coupling_size_MHz": 31.3, "highest_NQR_line_MHz": 5.07}}}, "ground_state": {"method": "r²SCAN", "program": "our DFT code", "energy_above_hull_meV_per_atom": 20, "magnetic_order": "none"}, "notes_on_the_results": {"notes": ["By Löwdin's projections, Ga's p orbital along the axis of Vzz holds 0.65 electrons, and the two across it 0.82 each on average. These counts move charge from anions to cations, so they compare only between sites with like neighbours, and to about 0.03 electron. In our tests an imbalance of under 0.2 electron followed the gradient poorly.", "At Ni1, Ni2, Ni3, Ni4, Ge1, Ge2 and Ge3, a coarser mesh of k-points may change the gradient by up to a quarter, or by 0.04 × 10²¹ V/m² where it is small.", "Where the asymmetry is near 1, Vzz's sign and axis say little."]}, "run_times": {"this_property": ["Our DFT code, r²SCAN single point with electric field gradients, 2 runs (16 atoms): 63 s (378 k-points) and 2.1 min (864 k-points) on 16 vCPUs (Intel Xeon).", "Our DFT code, r²SCAN single point (16 atoms, 378 k-points): 80 s on 16 vCPUs (Intel Xeon).", "Together these used 72 vCPU-minutes."]}}